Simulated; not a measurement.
{"material": "amorphous Sb₃₅Ge₂₅Se₄₀", "family": "selector and phase-change alloys", "design": {"base": "Ge", "second": "Se", "second_percent": 40, "third": "Sb", "third_percent": 35, "fourth": null, "fourth_percent": 0}, "nominal_atomic_percent": {"Ge": 25.0, "Sb": 35.0, "Se": 40.0}, "method": "One cell of this glass, which learned potentials quenched from the melt and DFT then relaxed. One cell's values scatter about the glass's. The melts were cooled under a load, which was chosen to bring six trial glasses near their measured densities. So fast a quench leaves more disorder than a real glass has, and the composition may really crystallise or unmix. VASP then calculated the cells in r²SCAN+rVV10 at one k-point, without spin. A learned potential proposes how the ions follow a strain or a field, and directions in which it slides are pinned. That can leave one cell's modulus a fifth too high. The moduli are Voigt's averages, an upper bound. Neighbours are counted within 0.4 Å of the sum of their covalent radii but not across four-membered rings, and their means are over the atoms. The mean bond length averages each kind of bond's median. The formation energy is from the elements' crystals and molecules, with no correction. The electrons' responses are plain r²SCAN's. The spectrum is of independent electrons on a finer mesh, with the empty bands raised by HSE06's shift. Tauc's line is fitted where α is 100,000 to 400,000 per cm. The index is at 1550 nm, from that spectrum alone. The index leaves out the defects' absorption, below the Tauc gap or under 0.25 eV in r²SCAN. A nearly gapless cell's index can be a fifth from the others'.", "check_against_measurements": {"summary": "Against measurements on chalcogenide films and glasses, this method's mean error, and its root-mean-square error in a change, were: density 3% low and 4% (32 cases, and 1 with no value); Young's modulus 14% low and 20% (32 cases); index 7% high and 11% (18 cases); dielectric constant κ 4% high and 24% (8 cases, and 2 with no value); Tauc gap 22% low and 29% (27 cases). Over amorphous materials of all sorts, they were 1% high and 2% for 50 bond lengths, and 1% high and 13% for 53 coordination numbers. Between like materials the Tauc gap did no better than predicting no change. There were too few cases to judge dielectric constant κ. No formation energy or thermal conductivity was compared.", "properties": {"density": {"bar": "met", "least_change_taken_as_resolved": "10%"}, "Young's modulus": {"bar": "missed, with an error in a change of 20%, against a bar of 13% and 44% for predicting no change", "least_change_taken_as_resolved": "22%"}, "refractive index": {"bar": "missed, with an error in a change of 11%, against a bar of 3.5% and 22% for predicting no change", "least_change_taken_as_resolved": "13%"}, "mean bond length": {"bar": "missed, with an error in a change of 2.7% among films, against a bar of 2% and 22% for predicting no change", "least_change_taken_as_resolved": "4%"}, "mean coordination number": {"bar": "missed, with an error in a change of 13% (15% among films), against a bar of 10% and 69% for predicting no change", "least_change_taken_as_resolved": "17%"}}, "failed": {"Tauc gap, between like materials": "an error in a change of 29%, against a bar of 9% and 24% for predicting no change"}}, "atoms_in_the_cell": {"Ge": 24, "Sb": 34, "Se": 39}, "density_g_per_cm3": 5.293, "youngs_modulus_gpa": 26.872, "mean_coordination": 2.928, "mean_bond_length_angstrom": 2.623, "formation_energy_ev_per_atom": -0.06, "refractive_index": 4.624, "tauc_gap_ev": 0.388, "bulk_modulus_gpa": 22.361, "shear_modulus_gpa": 10.338, "hse06_gap_between_levels_at_gamma_ev": 0.435, "failures": ["It gave no response to a field. Its gap in r²SCAN is under 0.25 eV, which is too narrow for a finite field."], "structure_from_the_learned_potential": {"cubic_cell_side_angstrom": 14.108, "positions_angstrom": {"Ge": [[8.185, 13.605, 2.028], [5.519, 4.726, 10.726], [13.729, 1.539, 13.465], [5.165, 0.451, 8.315], [2.209, 4.1, 8.92], [2.397, 13.647, 12.438], [11.739, 13.264, 1.41], [3.281, 2.056, 7.732], [13.506, 7.23, 9.254], [8.673, 12.187, 8.126], [8.177, 0.386, 13.745], [1.736, 7.42, 6.16], [13.332, 5.391, 12.733], [3.214, 3.124, 13.775], [4.412, 13.67, 13.855], [10.688, 11.634, 4.502], [1.485, 7.539, 3.729], [3.951, 5.168, 12.587], [8.008, 2.949, 2.746], [6.423, 11.319, 8.637], [12.22, 12.444, 7.266], [1.68, 6.03, 12.064], [7.605, 5.57, 7.887], [10.54, 13.615, 13.389]], "Sb": [[1.995, 7.162, 9.724], [5.344, 6.091, 4.301], [3.72, 10.559, 4.525], [6.159, 8.86, 9.718], [9.424, 10.372, 0.442], [1.568, 4.604, 1.394], [1.695, 2.036, 11.806], [1.312, 9.718, 10.792], [3.71, 1.617, 3.456], [1.302, 10.716, 8.122], [9.746, 4.125, 4.85], [7.187, 6.199, 0.751], [9.587, 7.683, 11.193], [12.066, 5.01, 8.91], [8.848, 13.631, 5.874], [5.566, 10.24, 2.084], [1.225, 0.745, 6.708], [0.473, 12.014, 13.335], [4.147, 10.446, 11.86], [10.672, 10.386, 8.009], [8.357, 2.704, 11.016], [2.671, 10.447, 0.366], [12.906, 7.888, 13.702], [6.394, 12.078, 13.147], [12.43, 8.925, 10.992], [4.746, 3.152, 5.736], [6.309, 13.246, 10.471], [11.045, 0.765, 7.282], [13.598, 8.664, 7.028], [0.06, 3.264, 5.829], [8.991, 3.326, 8.211], [7.058, 1.663, 6.865], [0.212, 13.962, 1.422], [11.482, 7.401, 3.931]], "Se": [[3.337, 12.596, 10.516], [5.27, 5.566, 8.491], [7.574, 11.555, 3.248], [5.784, 2.363, 10.608], [11.54, 10.866, 2.092], [3.295, 6.614, 2.504], [4.919, 12.386, 7.102], [9.831, 7.854, 14.01], [5.037, 7.075, 13.594], [13.943, 3.14, 8.679], [1.465, 9.899, 3.335], [10.33, 0.268, 2.96], [8.016, 9.803, 11.296], [11.474, 4.623, 11.404], [3.708, 12.584, 1.762], [7.687, 5.246, 11.625], [1.308, 2.789, 3.226], [7.853, 6.009, 5.536], [2.341, 5.112, 6.54], [11.976, 1.865, 5.126], [12.03, 0.731, 11.968], [8.438, 7.733, 8.537], [5.12, 1.773, 0.167], [2.473, 13.836, 4.687], [3.918, 8.506, 6.22], [1.481, 7.785, 13.709], [13.73, 12.447, 9.087], [6.952, 7.877, 2.798], [6.807, 0.929, 3.338], [8.916, 13.727, 10.022], [8.763, 2.672, 0.449], [13.701, 6.499, 2.769], [13.087, 11.932, 5.133], [11.563, 5.947, 6.029], [9.824, 9.615, 5.709], [10.24, 5.466, 2.651], [5.881, 4.344, 2.315], [13.096, 3.681, 0.371], [10.678, 11.38, 12.514]]}}, "structure_relaxed_by_dft": {"cubic_cell_side_angstrom": 14.114, "positions_angstrom": {"Ge": [[8.159, 13.659, 1.924], [5.501, 4.767, 10.714], [13.753, 1.524, 13.505], [4.89, 0.323, 8.618], [2.116, 4.23, 8.758], [2.499, 13.651, 12.491], [11.741, 13.24, 1.417], [3.185, 2.068, 7.754], [13.521, 7.333, 9.238], [8.716, 12.064, 8.135], [8.177, 0.521, 13.634], [1.815, 7.485, 6.135], [13.312, 5.363, 12.794], [3.29, 3.213, 13.784], [4.498, 13.615, 13.98], [10.673, 11.674, 4.505], [1.538, 7.545, 3.711], [4.014, 5.283, 12.594], [8.062, 3.098, 2.59], [6.392, 11.444, 8.73], [12.183, 12.48, 7.272], [1.664, 6.057, 12.117], [7.443, 5.645, 7.831], [10.537, 13.61, 13.409]], "Sb": [[2.017, 7.11, 9.726], [5.075, 5.486, 4.588], [3.901, 10.483, 4.519], [6.147, 8.902, 9.706], [9.338, 10.282, 0.486], [1.654, 4.564, 1.459], [1.742, 2.033, 11.895], [1.484, 9.749, 10.709], [3.782, 1.067, 3.5], [1.347, 10.774, 8.038], [9.661, 4.183, 4.789], [7.345, 6.29, 0.684], [9.7, 7.823, 11.018], [11.939, 5.197, 8.977], [8.813, 13.572, 5.886], [5.735, 10.079, 2.03], [1.061, 0.803, 6.789], [0.482, 12.041, 13.282], [4.207, 10.377, 11.97], [10.744, 10.3, 7.954], [8.305, 2.772, 11.01], [2.628, 10.46, 0.384], [12.907, 7.945, 13.645], [6.441, 11.869, 13.266], [12.493, 9.106, 10.958], [4.818, 2.697, 5.713], [6.521, 13.346, 10.72], [10.976, 0.812, 7.287], [13.641, 8.735, 6.962], [14.044, 3.282, 5.73], [8.91, 3.352, 8.112], [6.965, 1.432, 7.198], [0.213, 13.912, 1.404], [11.566, 7.497, 4.053]], "Se": [[3.479, 12.587, 10.578], [5.094, 5.595, 8.501], [7.489, 11.654, 3.234], [5.718, 2.382, 10.765], [11.481, 10.872, 2.149], [3.355, 6.548, 2.541], [4.907, 12.417, 7.107], [9.818, 7.81, 13.713], [5.131, 7.19, 13.596], [13.733, 3.314, 8.488], [1.557, 9.93, 3.419], [10.294, 0.267, 2.91], [8.064, 9.848, 11.232], [11.523, 4.51, 11.469], [3.596, 12.547, 1.843], [7.714, 5.324, 11.454], [1.605, 2.642, 3.199], [7.613, 5.987, 5.409], [2.286, 5.138, 6.425], [11.856, 1.932, 5.08], [12.083, 0.673, 11.989], [8.207, 7.888, 8.262], [5.039, 1.766, 0.435], [2.22, 13.633, 4.88], [4.03, 8.501, 6.268], [1.442, 7.766, 13.791], [13.738, 12.418, 9.092], [7.484, 8.15, 2.527], [6.958, 1.075, 3.342], [9.1, 13.645, 9.935], [8.799, 2.846, 0.28], [13.729, 6.44, 2.89], [13.086, 11.996, 5.134], [11.367, 5.949, 6.088], [9.781, 9.621, 5.638], [10.259, 5.621, 2.666], [5.935, 4.446, 2.275], [13.113, 3.637, 0.431], [10.68, 11.338, 12.618]]}}, "run_times": ["melt and quench on a learned NEP in LAMMPS, and an anneal on PET-MAD-S 1.6, 6 runs (97 to 103 atoms): 1,069 to 1,158 s each on 4 vCPUs (AMD EPYC).", "r²SCAN+rVV10 relaxation in VASP, 6 runs (97 to 103 atoms): 406 to 969 s each on 16 vCPUs (AMD EPYC, Intel Xeon).", "r²SCAN response to a field in VASP, with no result, 2 runs: 145 to 5,416 s each on 16 vCPUs (Intel Xeon).", "r²SCAN+rVV10 elastic constants in VASP, 6 runs (97 to 103 atoms): 554 to 1,429 s each on 16 vCPUs (AMD EPYC, Intel Xeon).", "HSE06 levels in VASP, 4 runs (97 to 103 atoms): 136 to 205 s each on 16 vCPUs (AMD EPYC, Intel Xeon).", "r²SCAN optical spectrum in VASP, 4 runs (97 to 103 atoms): 341 to 523 s each on 16 vCPUs (AMD EPYC, Intel Xeon).", "r²SCAN response to a field in VASP, 2 runs (103 atoms): 1,503 to 2,005 s each on 16 vCPUs (AMD EPYC).", "r²SCAN+rVV10 force constants in VASP, 2 runs (103 atoms): 646 to 710 s each on 16 vCPUs (AMD EPYC)."]}